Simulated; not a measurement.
{"formula": "C12H8CdI2N4O", "space_group": "P2_1", "property": "band gap", "method": {"name": "HSE06, without phonons or spin–orbit coupling, but for the values that name the coupling", "program": "dft", "known_error": "In our tests on 150 semiconductors to which it gave 1 to 4 eV, HSE06 missed the measured gap by 0.3 eV on average, and was up to about 1 eV too narrow in ionic ones."}, "notes": ["The change that spin–orbit coupling makes to the gap is from HSE06 made self-consistent with it.", "HSE06's band edges weren't searched for again with the coupling, so its gap with that may really be narrower.", "In our tests on 16 gaps under 4 eV, HSE06 with the coupling was 0.2 eV narrower than measured on average, and it can be 1 eV narrower in an ionic crystal.", "Coordinates of k are in the reciprocal axes of the conventional cell."], "caution": "The crystal's structure or ground state is in some doubt; see the notes after the results.", "structure": {"cell": {"a": 6.912, "b": 14.027, "c": 8.768, "beta": 112}, "sites": [["Cd", "2a", 0.0517, -0.0014, 0.4938], ["C", "2a", 0.0199, 0.7558, 0.1356], ["C", "2a", 0.0524, 0.813, 0.2711], ["C", "2a", 0.086, 0.2941, 0.0207], ["C", "2a", 0.1141, 0.2358, 0.1629], ["C", "2a", 0.1225, 0.4388, 0.8915], ["C", "2a", 0.159, 0.3875, 0.0348], ["C", "2a", 0.2063, 0.1976, 0.4128], ["C", "2a", 0.3007, 0.2017, 0.5902], ["C", "2a", 0.3585, 0.1188, 0.8287], ["C", "2a", 0.4144, 0.28, 0.6736], ["C", "2a", 0.477, 0.1933, 0.9229], ["C", "2a", 0.4966, 0.7752, 0.156], ["O", "2a", 0.2244, 0.2686, 0.3169], ["N", "2a", 0.0166, 0.4031, 0.7416], ["N", "2a", 0.0388, 0.1509, 0.1645], ["N", "2a", 0.0988, 0.1265, 0.3266], ["N", "2a", 0.271, 0.1228, 0.6655], ["H", "2a", 0.0781, 0.6833, 0.1516], ["H", "2a", 0.1373, 0.7865, 0.3946], ["H", "2a", 0.1767, 0.5115, 0.8966], ["H", "2a", 0.2417, 0.4198, 0.1537], ["H", "2a", 0.3326, 0.0535, 0.8847], ["H", "2a", 0.4076, 0.8346, 0.0849], ["H", "2a", 0.4314, 0.3424, 0.6066], ["H", "2a", 0.4544, 0.6871, 0.9442], ["I", "2a", 0.2681, 0.8583, 0.7173], ["I", "2a", 0.3387, 0.5511, 0.5148]], "relaxed_in": "r²SCAN+rVV10", "starting_structure": "a measured one from the Crystallography Open Database"}, "values": {"band_gap_eV": 2.85, "gap_type": "indirect", "valence_top_at": "zone-boundary point k = (0.5, 0, −0.5)", "conduction_bottom_at": "zone-boundary point k = (0, 0, 0.5)", "least_direct_gap_eV": 2.91, "least_direct_gap_at": "zone-boundary point k = (0, 0, 0.5)", "band_gap_with_spin_orbit_eV": 2.63, "least_direct_gap_with_spin_orbit_eV": 2.67}, "ground_state": {"method": "r²SCAN+rVV10", "program": "dft", "energy_above_hull_meV_per_atom": 259, "band_gap_eV": 2.14, "band_gap_with_spin_orbit_eV": 1.94, "magnetic_order": "none"}, "notes_on_the_results": {"notes": ["The remaining notes are on the crystal's structure and ground state.", "The ground state's band edges weren't searched for again with spin–orbit coupling, so its gap with that may be too wide."]}, "run_times": {"this_property": ["HSE06 single point with band energies (56 atoms, 12 k-points, bands at 6 k-points): 48 s on 32 vCPUs (AMD EPYC).", "HSE06 single point with band energies (56 atoms, 6 k-points, bands at 3 k-points): 41 s on 16 vCPUs (AMD EPYC).", "HSE06+SOC single point with band energies (56 atoms, 6 k-points, bands at 3 k-points): 3.8 min on 32 vCPUs (AMD EPYC).", "Together these used 2.6 vCPU-hours."]}}